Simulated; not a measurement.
{"formula": "RbMnHP3O10", "space_group": "C2", "property": "magnetic ordering temperature, exchange couplings and magnons", "method": {"name": "r²SCAN+U (U = 1.7 eV on Mn) fit to collinear orders' energies, with a classical Monte Carlo", "program": "The DFT code and UppASD 6.0.2", "known_error": "On oxides and fluorides with a U it was mostly too low, and came within a quarter of the measured ordering temperature for 7 of 9 in our first test but only 1 of 11 in a second, where it gave 0.1 to 2 times the measured one, and it was far too high for a ferromagnetic iodide."}, "notes": ["These values belong to the calculated collinear order, which may well not be the real one, and another order would have others.", "The couplings are from the energies of collinear orders, with the relaxed crystal held. 15 runs were made, in cells of up to 64 atoms. The k-meshes have 12 to 24 points.", "The model leaves out anisotropy, which can hold a collinear order against a small gain.", "The Curie–Weiss temperature is much rougher than an ordering temperature, and can have the wrong sign where couplings compete.", "A coupling's neighbours are the number of such pairs that an atom of its first site has, on average.", "With the same couplings, quantum spins S would have mean-field and Curie–Weiss temperatures (S + 1)/S times as large as these classical ones.", "With a U the couplings and magnons may still be too strong. Classical spins order too low, which can hide that in the temperature.", "An element's sites are numbered as they come in the structure.", "The remaining notes are on the crystal's structure and ground state.", "In our tests on oxides, the gap in r²SCAN with a U missed measured ones by 0.5 eV on average, and was about as often too wide as too narrow.", "r²SCAN+U can choose the wrong magnetic order, or give one to a crystal that really has none."], "caution": "Some of these results are doubtful; see the notes after them.", "values": {"curie_temperature_K": null, "mean_field_temperature_K": null, "curie_weiss_temperature_K": 19, "model_keeps_the_order": false, "magnon_bandwidth_meV": null, "mean_spins_with_what_they_induce_μB": {"Mn1": 4.0, "Mn2": 4.0}, "chief_couplings": [{"pair": "Mn1–Mn2", "distance_Å": 6.12, "neighbours": 2, "J_meV": 1.76}, {"pair": "Mn1–Mn2", "distance_Å": 6.22, "neighbours": 2, "J_meV": 1.03}, {"pair": "Mn1–Mn2", "distance_Å": 6.44, "neighbours": 2, "J_meV": -0.31}, {"pair": "Mn2–Mn2", "distance_Å": 7.49, "neighbours": 4, "J_meV": -0.02}]}, "structure": {"cell": {"a": 12.282, "b": 8.573, "c": 8.877, "beta": 107.04}, "sites": [["Rb", "4c", 0.2366, 0, 0.2634], ["Mn", "2a", 0, 0.3347, 0], ["Mn", "2b", 0, 0.8438, 0.5], ["H", "2a", 0, 0.7545, 0], ["H", "2b", 0, 0.2625, 0.5], ["P", "4c", 0.0303, 0.6215, 0.2291], ["P", "4c", 0.073, 0.1273, 0.7344], ["P", "4c", 0.235, 0.4368, 0.2885], ["O", "4c", 0.0071, 0.9968, 0.3459], ["O", "4c", 0.0308, 0.6808, 0.657], ["O", "4c", 0.0409, 0.492, 0.8705], ["O", "4c", 0.0495, 0.1718, 0.8862], ["O", "4c", 0.0641, 0.7478, 0.1311], ["O", "4c", 0.0751, 0.2613, 0.6228], ["O", "4c", 0.1474, 0.5488, 0.3403], ["O", "4c", 0.1703, 0.3266, 0.1647], ["O", "4c", 0.1872, 0.8713, 0.5636], ["O", "4c", 0.1998, 0.0565, 0.7935]], "relaxed_in": "r²SCAN+U (U = 1.7 eV on Mn)", "starting_structure": "a calculated one from the Materials Project"}, "ground_state": {"method": "r²SCAN+U", "program": "dft", "energy_above_hull_meV_per_atom": 0, "magnetic_order": "ferromagnetic", "kind_of_order_is_decided_in_this_method": false}, "notes_on_the_results": {"notes": ["They are fitted to E = −Σ J e·e over pairs of unit vectors, so a positive J favours parallel spins. There are 7 couplings, out to 8.6 Å, which take in those of longer bonds. Of the couplings, 3 are too small to tell from none, and taken as none. The fit has no separate term for one bond within that reach, at 8.57 Å, so its coupling is either missing or taken in by others. The fit misses the energies by 0.01 meV per spin, where those energies span 6.2 meV per spin. One of the orders lies 0.65 meV per spin below the calculated order.", "All of one atom's couplings add up to: Mn1 +4.94, Mn2 +4.87 meV.", "Cooled in UppASD, the model ends in another collinear order, 0.66 meV per spin below this order. That gain is 21.2% of the cooled state's energy. In that state the Mn1–Mn2 pairs at 6.44 Å that are parallel in this order have a mean cosine of −1.00, and the Mn2–Mn2 pairs at 7.49 Å that are parallel in this order have a mean cosine of −1.00.", "In a classical Monte Carlo (UppASD) the cooled state orders at 16 K, against 24 K in mean field. Since that state isn't the collinear order that was calculated, neither of its temperatures is given as a value.", "The remaining notes are on the crystal's structure and ground state.", "The magnetic order is undecided, since the lowest states are too close to rank with confidence.", "The gap depends on the order: in r²SCAN+U and on the same k-points, another state, with opposed spins and no net moment, has a gap that is 0.08 eV wider."]}, "run_times": {"this_property": ["r²SCAN+U single point, 15 runs (spin-polarised): from 15 s (32 atoms, 24 k-points) to 44 s (64 atoms, 18 k-points) on 16 vCPUs (AMD EPYC), summing to 6.3 min.", "UppASD, classical Heisenberg Monte Carlo temperature scan with the model's ground state (2 spins and 8 couplings per cell, supercells of some thousands of spins): 28 s on 16 vCPUs (AMD EPYC).", "Together these used 1.8 vCPU-hours."]}}